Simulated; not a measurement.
{"formula": "Ca2MgPd3Ge4", "space_group": "P-4m2", "property": "plasma frequency and Fermi velocity", "method": {"name": "r²SCAN", "program": "The DFT code and BoltzTraP2 26.3.1", "known_error": "In our tests on 28 metals, its plasma frequencies missed the measured ones by 13% in the median and were mostly too high, most of all in the magnets Fe and FeSn, at 1.7 and 2.6 times the measured."}, "notes": ["BoltzTraP2 interpolated the bands from 693 irreducible k-points. The sums over the Fermi surface are at 300 K, without spin–orbit coupling. The plasma frequency is Drude's, unscreened. All electrons are taken to have one mean free path λ, which isn't calculated. Correlations that make electrons heavier are left out."], "structure": {"cell": {"a": 4.223, "c": 10.85}, "sites": [["Ca", "2g", 0, 0.5, 0.2553], ["Mg", "1a", 0, 0, 0], ["Pd", "1b", 0.5, 0.5, 0], ["Pd", "2g", 0, 0.5, 0.6266], ["Ge", "1c", 0.5, 0.5, 0.5], ["Ge", "1d", 0, 0, 0.5], ["Ge", "2g", 0, 0.5, 0.8539]], "relaxed_in": "r²SCAN", "starting_structure": "a calculated one from the Alexandria database"}, "values": {"plasma_frequency_eV": 5.15, "rms_fermi_velocity_1e5_m_per_s": 6.62, "resistivity_times_mean_free_path_1e-16_ohm_m2": 12.7, "lowest_plasma_frequency_eV": 4.16, "highest_plasma_frequency_eV": 5.57, "resistivity_times_mean_free_path_along_best_axis_1e-16_ohm_m2": 10.8, "resistivity_times_mean_free_path_along_worst_axis_1e-16_ohm_m2": 19.5}, "ground_state": {"method": "r²SCAN", "program": "dft", "energy_above_hull_meV_per_atom": 68, "magnetic_order": "none"}, "notes_on_the_results": {"notes": ["The plasma frequency is 5.57 eV in the ab plane and 4.16 along c, with a root mean square of 5.15. On their own k-mesh, these sums have 0.45 states per eV and atom at the Fermi level.", "The resistivity times λ is 10.8 × 10⁻¹⁶ Ω m² in the ab plane and 19.5 along c, with a harmonic mean of 12.7."]}, "run_times": {"this_property": ["r²SCAN single point with band energies (10 atoms, 256 k-points, bands at 50 k-points): 30 s on 4 vCPUs (AMD EPYC).", "r²SCAN single point with band energies, 6 runs (10 atoms, 256 k-points): from 15 s (bands at 115 k-points) to 48 s (bands at 320 k-points) on 16 vCPUs (AMD EPYC), summing to 3.0 min.", "BoltzTraP2, band interpolation and Boltzmann transport, 4 runs (10 atoms): from 6 s (6 bands, 50 irreducible k-points) to 11 s (7 bands, 693 irreducible k-points) on 4 vCPUs (AMD EPYC), summing to 31 s.", "Together these used 52 vCPU-minutes."]}}